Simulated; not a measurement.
{"material": "Fm-3m SrF₂(110) on Fm-3m Pd(110)", "what": "A dielectric film's permittivity, and the inverse capacitance of its ideal interface, calculated in r²SCAN+rVV10", "check_against_measurements": "The interface capacitance from this method failed its check against measurements, so it is only an ideal, abrupt interface's and shouldn't be taken for a real device's. On six measured capacitors it did worse than guessing, being about 60 m²/F too low for two of amorphous Al₂O₃, for which sapphire stood in, and from 7 too low to 9 too high for the others. The permittivities were far better than guessing, but also missed the bars that were set beforehand: the static one through a few crystals with soft modes, and the electronic one narrowly.", "cell": {"method": "Both lattices are from r²SCAN+rVV10 in VASP, and the electrode is strained to fit the film. This is the pair's smallest fit, whose faces needn't be those that would grow. The learned potential PET-MAD, with D3's dispersion, relaxed 32 placings and chose the endings and how the two lie. r²SCAN+rVV10 in our DFT code then relaxed the stack to 0.01 eV/Å, within any symmetry that it nearly had, and with the electrode's last 3 Å held where that potential left it. The DFT runs have no spin. It wasn't searched for unstable modes, and nothing tests whether the two would react.", "film": {"bulk_lattice_lengths_A": [5.774, 5.774, 5.774], "atoms": 33, "thickness_between_outer_atoms_A": 20.3, "plane_at_the_interface_before_relaxing": "1 Sr and 2 F"}, "electrode": {"bulk_lattice_lengths_A": [3.897, 3.897, 3.897], "atoms": 14, "thickness_between_outer_atoms_A": 7.7, "plane_at_the_interface_before_relaxing": "2 Pd", "strain_in_the_plane": "+4.8% and +4.8%"}, "shortest_distance_across": "2.28 Å, from the electrode's Pd to the film's F"}, "definitions": "The permittivity is along the film's normal. For a film of thickness t, 1/C per area is t/(ε ε₀) plus this one interface's inverse capacitance, and a capacitor's other interface adds its own. t counts from where the film would begin if all its atoms had the density of its middle, and each Å by which that plane is moved into the film adds 11.29/ε m²/F. A negative value only means that the film acts thinner than t. The added oxide thickness is the same quantity in Å of SiO₂. The electrode's imperfect screening is included. A small part of that, the Fermi level's rise within its bands, was worked out from its levels outside the program. Here t counts from 1.21 Å above the electrode's highest atom. Our DFT code's own output counts t from the input's dielectric_boundary, midway between the two sides, and lacks that small part, so it prints another value.", "with_relaxed_ions": {"method": "r²SCAN+rVV10, on 7×5 k-points with 0.15 eV of Gaussian smearing. A charged sheet over the film draws in 3×10¹² electrons per cm², and the values come from a straight line through the potential's change in the film. The ions relax in its field, at 0 K, with the film free along its normal and in shear but clamped in its plane. Constant forces cancel those that the first relaxation left.", "program": "Our DFT code (PAW, 500 eV)", "known_error": "The permittivity was a median of 4% from measurements at room temperature, on 39 crystals, but four of the five measured above 30 came out 18 to 110% too high. The inverse capacitance failed its check, and in trials on about 40 stacks a thicker film, a tighter relaxation or an electrode's finer k-mesh moved it by up to 0.8 m²/F, but for one that then fell into another structure.", "errors_from_the_lines_bend_and_any_leak_alone": {"permittivity": 0.004, "inverse_capacitance_m2_per_F": 0.01}, "static_permittivity": 6.4, "inverse_interface_capacitance_m2_per_F": 0.7, "added_oxide_thickness_A": 0.2}, "with_frozen_ions": {"method": "r²SCAN+rVV10, on 7×5 k-points with 0.15 eV of Gaussian smearing. A charged sheet over the film draws in 3×10¹² electrons per cm², and the values come from a straight line through the potential's change in the film. The ions are frozen.", "program": "Our DFT code (PAW, 500 eV)", "known_error": "The permittivity was 5% too high on average, against 36 measured crystals. This inverse capacitance wasn't compared with measurements. A k-mesh twice as fine moved it by up to 0.3 m²/F on ten electrodes. VASP repeated it within 0.5 on five of the six stacks that had a value in both codes.", "errors_from_the_lines_bend_and_any_leak_alone": {"permittivity": 0.0005, "inverse_capacitance_m2_per_F": 0.01}, "electronic_permittivity": 2.18, "inverse_interface_capacitance_m2_per_F": 1.2, "added_oxide_thickness_A": 0.4}, "bulk_crystal": {"method": "The dielectric response of the film's bulk crystal in r²SCAN+rVV10, along the film's normal, at 0 K and in a fixed cell", "program": "our DFT code", "known_error": "Against measurements, the electronic value was 5% too high on average (41 crystals). The static one was a median of 5% off (43), but up to 60% too high where a mode is soft, and over three times too high in rutile.", "pressure_at_this_lattice_GPa": -0.4, "static_permittivity": 6.49, "electronic_permittivity": 2.18}, "structure": {"about": "As relaxed above. The first 33 atoms are the film's.", "cell_in_the_plane_A": [[4.083, 0.0], [0.0, 5.774]], "symbols": "Sr F F Sr F F Sr F F Sr F F Sr F F Sr F F Sr F F Sr F F Sr F F Sr F F Sr F F Pd Pd Pd Pd Pd Pd Pd Pd Pd Pd Pd Pd Pd Pd", "positions_A": "4.08 5.79 36.14; 2.04 1.38 36.26; 2.04 4.43 36.26; 2.04 2.90 34.31; 0.00 4.34 34.22; 0.00 1.46 34.22; 4.08 0.01 32.18; 2.04 1.46 32.22; 2.04 4.34 32.22; 2.04 2.90 30.19; 0.00 4.34 30.17; 0.00 1.46 30.17; 0.00 0.01 28.14; 2.04 1.46 28.14; 2.04 4.35 28.14; 2.04 2.90 26.11; 0.00 4.34 26.11; 0.00 1.46 26.11; 0.00 0.01 24.07; 2.04 1.46 24.07; 2.04 4.35 24.07; 2.04 2.90 22.04; 0.00 4.34 22.04; 0.00 1.46 22.04; 4.08 0.01 20.01; 2.04 1.46 20.00; 2.04 4.35 20.00; 2.04 2.90 17.95; 0.00 4.35 17.98; 0.00 1.46 17.98; 0.00 0.01 15.99; 2.04 1.41 15.99; 2.04 4.39 15.99; 2.04 1.46 6.00; 0.00 2.90 7.15; 2.04 1.46 8.57; 0.00 2.90 9.85; 2.04 1.46 11.18; 4.08 2.90 12.55; 2.04 1.48 13.71; 2.04 4.35 6.00; 0.00 0.01 7.15; 2.04 4.35 8.57; 0.00 0.01 9.85; 2.04 4.35 11.18; 4.08 0.01 12.57; 2.04 4.33 13.71"}, "run_times": ["structure search with the learned potential PET-MAD and D3 (47 atoms): 134 s on 16 vCPUs (AMD EPYC).", "r²SCAN+rVV10 relaxation of the stack in our DFT code (47 atoms): 69 s on 16 vCPUs (AMD EPYC).", "r²SCAN+rVV10 gating of the stack with frozen ions in our DFT code (47 atoms): 138 s on 16 vCPUs (AMD EPYC).", "r²SCAN+rVV10 gating of the stack with relaxed ions in our DFT code (47 atoms): 382 s on 16 vCPUs (AMD EPYC).", "r²SCAN+rVV10 dielectric response of the bulk crystal in our DFT code (3 atoms): 11 s on 16 vCPUs (AMD EPYC)."]}